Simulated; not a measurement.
{"formula": "YSc2AgN", "space_group": "P4/mmm", "property": "relaxed structure and formation energy", "method": {"name": "r²SCAN", "program": "dft", "known_error": "On compounds other than oxides and halides in our tests, it missed measured formation enthalpies by 0.06 eV per atom and volumes by 1.6% on average. Its competing phases and elements may have used any of our builds. Put on one zero, their energies agreed within 0.13 meV per atom in nine of ten, but about one magnetic run in fifty ended in another state."}, "notes": ["A learned potential took the relaxation's first steps, and DFT finished it. No distortion of lower symmetry was looked for, except any that an order of spins or orbitals brings, so the crystal may be unstable against one.", "The hull is built from a list of measured and predicted phases of these elements, in the same method. Most of those were relaxed by a learned potential and then loosely by DFT, which in a few left the potential's cell as it was.", "In our tests the cohesive energies of 22 transition metals missed by 0.4 eV per atom on average, and a compound carries its elements' errors in proportion.", "The states at the Fermi level are averaged over about 0.1 eV.", "The formation energy is relative to hcp Y (ferromagnetic in r²SCAN, unlike the real metal; the moments lower that metal by about 40 meV per Y atom), hcp Sc (ferromagnetic in r²SCAN, unlike the real metal; the moments lower that metal by about 40 meV per Sc atom), fcc Ag and N₂ molecules.", "Our list of phases has no other structure of this formula, so none was compared."], "caution": "Some of these results are doubtful; see the notes after them.", "structure": {"cell": {"a": 4.41, "c": 4.836}, "sites": [["Y", "1a", 0, 0, 0], ["Sc", "2e", 0, 0.5, 0.5], ["Ag", "1c", 0.5, 0.5, 0], ["N", "1b", 0, 0, 0.5]], "relaxed_in": "r²SCAN", "before_relaxation": {"source": "a calculated one from the Alexandria database", "space_group": "P4/mmm", "cell": {"a": 4.429, "c": 4.866}, "sites": [["Y", "1a", 0, 0, 0], ["Sc", "2e", 0, 0.5, 0.5], ["Ag", "1c", 0.5, 0.5, 0], ["N", "1b", 0, 0, 0.5]]}}, "values": {"formation_energy_eV_per_atom": -0.947, "energy_above_hull_meV_per_atom": 70, "cohesive_energy_eV_per_atom": 4.91, "band_gap_eV": 0.0, "states_at_fermi_level_per_eV_per_atom": 0.63, "unenhanced_sommerfeld_coefficient_mJ_per_K2_per_mol_of_atoms": 1.48, "density_g_per_cm3": 5.31, "volume_Å3_per_atom": 18.81, "magnetic_order": "ferromagnetic", "kind_of_order_is_decided_in_this_method": true, "net_moment_μB_per_formula_unit": 0.99, "dimensions_of_bonding": 3, "is_polar": false, "nearest_neighbours_Å": {"Sc–N": 2.21, "Y–N": 2.42, "Y–Ag": 3.12}, "neighbours": {"Y": "2 N at 2.42 Å (180° apart), 4 Ag at 3.12 Å and 8 Sc at 3.27 Å", "Sc": "2 N at 2.21 Å (180° apart), 4 Sc at 3.12 Å, 4 Y at 3.27 Å and 4 Ag at 3.27 Å", "Ag": "4 Y at 3.12 Å and 8 Sc at 3.27 Å [cuboctahedron]", "N": "4 Sc at 2.21 Å and 2 Y at 2.42 Å [NSc₄Y₂ octahedron]"}, "lowest_mixture_of_other_formulas": [{"formula": "Sc3AgN", "space_group": "C2/m", "share_of_atoms": 0.444, "formation_energy_eV_per_atom": -1.024, "structure_is_from": "OQMD"}, {"formula": "Y2Ag", "space_group": "Pnma", "share_of_atoms": 0.267, "formation_energy_eV_per_atom": -0.221, "structure_is_by_analogy": true}, {"formula": "Sc6N5", "space_group": "C2/m", "share_of_atoms": 0.244, "formation_energy_eV_per_atom": -2.002, "structure_is_from": "Alexandria"}, {"formula": "YAg", "space_group": "Pm-3m", "share_of_atoms": 0.044, "formation_energy_eV_per_atom": -0.323, "structure_is_from": "the Materials Project"}], "energy_above_that_mixture_meV_per_atom": 70}, "notes_on_the_results": {"notes": ["DFT often gives a metal weak moments that the real one lacks, so this one's may not be real."]}, "run_times": {"relaxation_and_ground_state": ["The learned potential PET-MAD, first guess at the structure, which DFT may not use (5 atoms): 13 s on 4 vCPUs (Intel Xeon).", "r²SCAN single point, 13 runs: from 6 s (5 atoms, 320 k-points, light settings) to 29 s (10 atoms, 200 k-points, spin-polarised, light settings) on 4 vCPUs (AMD EPYC), summing to 3.2 min.", "r²SCAN relaxation (5 atoms, 392 k-points, spin-polarised, 5 steps): 22 s on 4 vCPUs (AMD EPYC).", "r²SCAN single point with band energies (5 atoms, 896 k-points, bands at 228 k-points, spin-polarised): 10 s on 16 vCPUs (AMD EPYC).", "Together these used 18 vCPU-minutes."]}}